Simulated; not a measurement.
{"formula": "SrCuH2F8", "space_group": "P-1", "property": "band gap", "method": {"name": "HSE06, without phonons or spin–orbit coupling", "program": "dft", "known_error": "In our tests on 44 magnetic insulators of 3d metals, HSE06 missed the measured gap, mostly an edge of absorption, by 0.7 eV on average, and was usually too wide."}, "notes": ["Whether the gap is direct is judged in the zone of the magnetic cell, which is twice as large as the crystal's primitive cell and folds its bands.", "The remaining notes are on the crystal's structure and ground state.", "r²SCAN can choose the wrong magnetic order, or give one to a crystal that really has none."], "caution": "The crystal's structure or ground state is in some doubt; see the notes after the results.", "structure": {"cell": {"a": 5.288, "b": 4.855, "c": 5.558, "alpha": 90.41, "beta": 97.69, "gamma": 101.89}, "sites": [["Sr", "1a", 0, 0, 0], ["Cu", "1f", -0.5, 0, 0.5], ["H", "2i", 0.3596, 0.6138, 0.8199], ["F", "2i", 0.4038, 0.2758, 0.2793], ["F", "2i", 0.1894, 0.7921, 0.3971], ["F", "2i", 0.3674, 0.1361, 0.7433], ["F", "2i", 0.1986, 0.572, 0.8942]], "relaxed_in": "r²SCAN", "starting_structure": "a calculated one from the Alexandria database"}, "values": {"band_gap_eV": 2.47, "gap_type": "indirect, but nearly direct", "least_direct_gap_eV": 2.49, "sizes_of_the_largest_moments_within_atomic_spheres_μB": {"Cu": 0.58, "F": 0.16}}, "ground_state": {"method": "r²SCAN", "program": "dft", "energy_above_hull_meV_per_atom": 26, "band_gap_eV": 0.86, "magnetic_order": "antiferromagnetic", "kind_of_order_is_decided_in_this_method": false}, "notes_on_the_results": {"notes": ["The remaining notes are on the crystal's structure and ground state.", "The magnetic order is undecided, since the lowest states are too close to rank with confidence.", "The gap depends on the order: in r²SCAN and on the same k-points, another state, with a net moment of 1.0 μB per formula unit, has a gap that is 0.07 eV narrower."]}, "run_times": {"this_property": ["HSE06 single point with band energies (24 atoms, 36 k-points, bands at 7 k-points, spin-polarised): 37 s on 16 vCPUs (AMD EPYC)."]}}